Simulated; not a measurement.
{"formula": "Ag3Te2S", "space_group": "Cmcm", "property": "band gap", "method": {"name": "HSE06, without phonons or spin–orbit coupling, but for the values that name the coupling", "program": "dft", "known_error": "In our tests HSE06 closed several narrow gaps, of up to 0.3 eV, and an optical one of 0.75 eV. A zero can also be false where the real crystal has a lower symmetry."}, "notes": ["The calculation keeps the crystal's symmetry, so it could miss a gap that needs orbitals or charges to order, or atoms to pair."], "values": {"band_gap_eV": 0.0, "band_gap_with_spin_orbit_eV": 0.0}, "structure": {"cell": {"a": 4.19, "b": 7.95, "c": 19.044}, "sites": [["Ag", "4c", 0, 0.0645, 0.25], ["Ag", "8f", 0, 0.1536, 0.6261], ["Te", "8f", 0, 0.4781, 0.5706], ["S", "4c", 0, 0.7419, 0.25]], "relaxed_in": "r²SCAN+rVV10", "starting_structure": "a calculated one, made by putting other elements into a structure from the Materials Project or the Crystallography Open Database and relaxing it with the learned potential PET-OMat"}, "ground_state": {"method": "r²SCAN+rVV10", "program": "dft", "energy_above_hull_meV_per_atom": 53, "band_gap_eV": 0.0, "band_gap_with_spin_orbit_eV": 0.0, "magnetic_order": "none"}, "notes_on_the_results": {"notes": ["When HSE06 is made self-consistent with spin–orbit coupling, there is still no gap."]}, "run_times": {"this_property": ["HSE06 single point with band energies (12 atoms, 60 k-points, bands at 8 k-points): 70 min on 16 vCPUs (AMD EPYC).", "HSE06 single point (12 atoms, 60 k-points): 24 min on 16 vCPUs (AMD EPYC).", "r²SCAN+SOC single point with band energies (12 atoms, 128 k-points, with a search for the band edges over many further k-points): 37 s on 16 vCPUs (Intel Xeon).", "HSE06+SOC single point with band energies (12 atoms, 60 k-points, bands at 4 k-points): 9.4 min on 16 vCPUs (Intel Xeon).", "r²SCAN single point (12 atoms, 36 k-points): 21 s on 4 vCPUs (Intel Xeon).", "r²SCAN single point (12 atoms, 320 k-points): 13 s on 16 vCPUs (Intel Xeon).", "r²SCAN single point with band energies (12 atoms, 160 k-points, bands at 196 k-points): 30 s on 16 vCPUs (Intel Xeon).", "Together these used 28 vCPU-hours."]}}